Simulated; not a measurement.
{"series": "Knocking Mo, kicked with one shared ligand, off bare Mo(100), along the normal, after a modification (added F)", "what_changes": "the coverage, and with it the site", "about": "These values are gathered from the members' own records, and the series may have further members that aren't given here. A pair of members is compared in the methods that have both. The methods disagree on it if two put it in opposite orders, each by more than any stated margin, and it's otherwise too close to tell if one is within that margin. Signs are counted likewise. A percentage is null where the mean size is within the margin. Agreement between methods doesn't show that they're right.", "quantities": [{"quantity": "the least kick that takes it off, in eV", "methods_and_checks": ["Molecular dynamics in r²SCAN in VASP, on few k-points, with each threshold found to within 3%. Where surfaces are compared, each has one site, chosen for its few bonds to the host, and beside a foreign atom if any is. It needn't be the easiest site. A group's atoms all get the same velocity, and the threshold for a recoil of just one of them could be quite different. A sample was searched again in other functionals. Three thresholds in r²SCAN were checked against electron-beam damage. A threshold's largest part is the energy to free an atom, which was checked by 24 elements' cohesive energies, without zero-point or spin–orbit terms. In r²SCAN those are a mean of 0.36 eV (6%) off, and the differences between elements 0.51 eV (25%), of which 94% have the right sign. The three thresholds meet the marks that were set beforehand, but those differences miss theirs, of 20%, so a comparison between elemental solids is rough."], "members": [{"member": "1 in the cell, or 1.3 per nm²: MoF from atom 50, with 10 bonds to Mo", "r²SCAN": 7.72}, {"member": "2 in the cell, or 2.5 per nm²: MoF from atom 51, with 10 bonds to Mo", "r²SCAN": 7.7}, {"member": "4 in the cell, or 5.1 per nm²: MoF from atom 24, with 10 bonds to Mo", "note": "Its own record lists doubts.", "r²SCAN": 7.14}, {"member": "6 in the cell, or 7.6 per nm²: MoF from atom 32, with 9 bonds to Mo", "r²SCAN": 7.41}, {"member": "8 in the cell, or 10.1 per nm²: MoF from atom 32, with 11 bonds to F and Mo", "note": "MoF₂ leaves.", "r²SCAN": 7.47}, {"member": "12 in the cell, or 15.2 per nm²: MoF from atom 32, with 12 bonds to F and Mo", "note": "The search was stopped unfinished, for want of computing time. A kick of 6.269 eV took the Mo off, as MoF₃. The threshold may be much lower. Its own record lists doubts."}]}, {"quantity": "the frozen removal energy, in eV", "methods_and_checks": ["In VASP, on few k-points. The energy to take the kicked atoms far away with every atom frozen, theirs and the slab's, as single points on the r²SCAN structure. The slab and the free atoms are each neutral, and each the lowest that a few starting spins led to. The other methods start from r²SCAN's electronic states, and only rVV10 has long-range dispersion. Nothing relaxes, so it's more than a desorption energy. It can't be measured."], "members": [{"member": "1 in the cell, or 1.3 per nm²: MoF from atom 50, with 10 bonds to Mo", "r²SCAN": 7.52, "r²SCAN+rVV10": 7.93, "PBEsol": 8.87, "RPBE": 6.9}, {"member": "2 in the cell, or 2.5 per nm²: MoF from atom 51, with 10 bonds to Mo", "r²SCAN": 7.42, "r²SCAN+rVV10": 7.84, "PBEsol": 8.76, "RPBE": 6.78}, {"member": "4 in the cell, or 5.1 per nm²: MoF from atom 24, with 10 bonds to Mo", "note": "Its own record lists doubts.", "r²SCAN": 7.1, "r²SCAN+rVV10": 7.54, "PBEsol": 8.47, "RPBE": 6.46}, {"member": "6 in the cell, or 7.6 per nm²: MoF from atom 32, with 9 bonds to Mo", "r²SCAN": 7.02, "r²SCAN+rVV10": 7.47, "PBEsol": 8.39, "RPBE": 6.4}, {"member": "8 in the cell, or 10.1 per nm²: MoF from atom 32, with 11 bonds to F and Mo", "r²SCAN": 7.86, "r²SCAN+rVV10": 8.35, "PBEsol": 9.27, "RPBE": 7.02}, {"member": "12 in the cell, or 15.2 per nm²: MoF from atom 32, with 12 bonds to F and Mo", "note": "Its own record lists doubts.", "r²SCAN": 8.47, "r²SCAN+rVV10": 9.02, "PBEsol": 9.83, "RPBE": 7.21}], "agreement": {"margin": 0.1, "all methods": {"on_each_member's_sign": {"agree": 6, "disagree": 0}, "on_each_pair's_order": {"agree": 13, "disagree": 0, "too_close_to_tell": 2}}, "r²SCAN+rVV10 against r²SCAN": {"on_each_member's_sign": {"agree": 6, "disagree": 0}, "on_each_pair's_order": {"agree": 13, "disagree": 0, "too_close_to_tell": 2}, "mean_difference": 0.46, "mean_absolute_difference_as_percent_of_the_mean_size": 6.1, "mean_absolute_difference_in_changes_between_members_as_percent_of_their_mean_size": 9.6}, "PBEsol against r²SCAN": {"on_each_member's_sign": {"agree": 6, "disagree": 0}, "on_each_pair's_order": {"agree": 13, "disagree": 0, "too_close_to_tell": 2}, "mean_difference": 1.37, "mean_absolute_difference_as_percent_of_the_mean_size": 18.1, "mean_absolute_difference_in_changes_between_members_as_percent_of_their_mean_size": 4.4}, "RPBE against r²SCAN": {"on_each_member's_sign": {"agree": 6, "disagree": 0}, "on_each_pair's_order": {"agree": 13, "disagree": 0, "too_close_to_tell": 2}, "mean_difference": -0.77, "mean_absolute_difference_as_percent_of_the_mean_size": 10.2, "mean_absolute_difference_in_changes_between_members_as_percent_of_their_mean_size": 40.1}}}]}